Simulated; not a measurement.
{"formula": "BaCu6Al12", "space_group": "R-3m", "property": "optical response and colour of a metal", "method": {"name": "r²SCAN", "program": "dft", "known_error": "In our tests on 21 metals, its reflectance near 633 nm missed the measured one by 4 percentage points in the median, but by 19 to 28 in copper, TiN and AuAl₂, and in an earlier test by 38 in VN."}, "notes": ["The spectrum is that of independent particles, without local fields or spin–orbit coupling. The free electrons' damping isn't calculated, but taken as 0.1 eV. The transitions between bands are smeared by 0.1 eV, and their lifetimes, which would smooth peaks and dips, are left out.", "A reflectance is a flat surface's at normal incidence, and the colour is that of its mirror reflection in daylight. They and ε are means over polarisations. The film is free-standing and has that mean ε, and the sunlight is AM1.5G. The sphere is far smaller than the wavelength, and a value for a range is a mean over photon energy.", "r²SCAN puts the filled d bands of Cu too high, so any transitions from them begin too low, in a true metal by some tenths of an eV.", "The lowest plasmon is taken as the first energy at which ε₁ rises through zero with an ε₂ under 2, or under 5 if that zero is sharp. The strongest peak of energy loss can lie far higher. Over 8 eV ε₁ often grazes zero, so the plasmon can be many eV wide, and another zero could have counted. Its energy hasn't been tested against measurement."], "caution": "The crystal's structure or ground state is in some doubt; see the notes after the results.", "values": {"unscreened_plasma_energy_of_free_electrons_eV": 3.45, "least_unscreened_plasma_energy_over_polarisations_eV": 3.23, "polarisation_of_plasmon_and_onset": "none, as they are those of the mean ε", "lowest_plasmon_eV": 13.51, "interband_onset_eV": null, "reflectance_percent": {"450 nm": 69, "550 nm": 68, "633 nm": 68, "650 nm": 68}, "permittivity_at_633_nm": {"ε1": -11, "ε2": 34}, "interband_ε2": {"0.5 eV": 70, "0.75 eV": 69, "1 eV": 67, "1.25 eV": 52, "1.5 eV": 45, "2 eV": 33, "3 eV": 15, "5 eV": 4.6}, "plasmonic_quality_−ε1/ε2_at_633_nm": 0.32, "colour_CIELAB": {"L*": 86, "a*": 1, "b*": -1, "C*": 2}, "sunlight_absorbed_by_an_opaque_piece_percent": 31, "daylight_through_a_10_nm_film_percent": 13, "width_of_hyperbolic_range_eV": 0.0, "absorption_of_a_small_sphere_in_water_um2_per_um3": {"400 to 700 nm": 9.5, "700 to 1350 nm": 2.9}, "mean_interband_ε2_from_800_to_2500_nm": 61}, "structure": {"cell": {"a": 11.777, "c": 8.162}, "sites": [["Ba", "3a", 0, 0, 0], ["Cu", "18h", 0.1336, 0.8664, 0.6736], ["Al", "18g", 0.3363, 0, 0.5], ["Al", "18h", 0.0896, 0.9104, 0.3677]], "relaxed_in": "r²SCAN", "starting_structure": "a calculated one from the Alexandria database"}, "ground_state": {"method": "r²SCAN", "program": "dft", "energy_above_hull_meV_per_atom": 86, "magnetic_order": "none"}, "notes_on_the_results": {"notes": ["The free electrons' plasma energy is 3.45 eV (3.6 across c and 3.2 along c). The mean ε₁ first rises through zero at 0.49 eV, but with an ε₂ of 80 that is too damped to count as a plasmon. The lowest zero that is sharp, or has little loss, is the plasmon at 13.51 eV.", "The mean ε₂ of the transitions between bands is already over 1 at 0.3 eV, the lowest energy that is looked at, so no onset is given. A clear window, in which it stays under 1 just above the plasmon, is looked for only where the plasmon lies under 5 eV.", "At 633 nm, depending on the polarisation, it reflects 69% across c and 66% along c, a contrast of 3 points.", "The absorption of a small sphere of it in water has no strong, clear peak between 0.5 and 5 eV, but rises to 101 μm² per μm³ by 5 eV. The sphere's plasmon needs ε₁ near −3.5 and a small ε₂.", "From 0.94 eV to 1.63 eV, ε₁ is negative for one polarisation and positive for another. But to count as hyperbolic it has to be larger in size than ε₂ in both, and no such range is 0.05 eV wide. Within that stretch it comes nearest at 1.10 eV, where ε is −7.8 + 61i across c and 7.5 + 58i along c.", "The remaining notes are on the crystal's structure and ground state.", "The crystal's relaxation moved far from the starting structure."]}, "run_times": {"this_property": ["r²SCAN single point with independent-particle optics (19 atoms, 6×6×6 k-mesh, 184 bands, k·p interpolation between the k-points): 62 s on 16 vCPUs (Intel Xeon)."]}}